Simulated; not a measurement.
{"formula": "Pt3Al", "space_group": "Pm-3m", "property": "Bader charges", "method": {"name": "r²SCAN, with Bader's analysis of the density", "program": "our DFT code", "known_error": "In our tests on over 100 crystals, our DFT code's and VASP's mean charges of an element differed by 0.01 e in the median, and by about 0.3 e at most, in perchlorates, where our DFT code's match a calculation with all the electrons."}, "notes": ["A Bader charge is not an oxidation state: in a salt it's usually smaller, and in an alloy it also counts how the atoms share the space.", "Our own script averages the atoms' charges, and gives any maximum of the density on a bond between two like atoms of a non-metal or metalloid to those atoms.", "Electrons between the atoms, as in an electride, count as an atom's unless the density has a maximum there.", "The values leave out spin–orbit coupling.", "The remaining notes are on the crystal's structure and ground state.", "A real form can lie above another if it is made at high pressure or temperature. DFT can also misrank two forms, as r²SCAN puts rutile above anatase, and hcp Co above bcc."], "caution": "The crystal's structure or ground state is in some doubt; see the notes after the results.", "values": {"mean_charges_e": {"Pt": -0.72, "Al": 2.17}, "mean_basin_volumes_Å3": {"Pt": 17.9, "Al": 5.1}}, "structure": {"cell": {"a": 3.889}, "sites": [["Pt", "3c", 0, 0.5, 0.5], ["Al", "1a", 0, 0, 0]], "relaxed_in": "r²SCAN", "starting_structure": "a calculated one from the Materials Project"}, "ground_state": {"method": "r²SCAN", "program": "our DFT code", "energy_above_hull_meV_per_atom": 17, "magnetic_order": "none"}, "notes_on_the_results": {"notes": ["The remaining notes are on the crystal's structure and ground state.", "The crystal lies 17 meV per atom above another structure of this formula, one from the Materials Project in space group P4/mbm."]}, "run_times": {"this_property": ["Our DFT code, r²SCAN single point with Bader charges (4 atoms, 3,456 k-points): 7 s on 4 vCPUs (AMD EPYC)."]}}